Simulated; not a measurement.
{"formula": "CrNi3Pd4", "space_group": "C2/m", "property": "electric field gradients and quadrupole couplings", "method": {"name": "r²SCAN", "program": "our DFT code", "known_error": "In our tests on 74 crystals, none a known magnet or with a U, 83 quadrupole couplings lay typically 10% from the measured ones, but small ones can be far off, and in four salts with nearly degenerate d orbitals Fe's Mössbauer splittings were mostly 1.6 to 3 times too large."}, "notes": ["The gradients are for atoms at rest. Vzz is the tensor's principal value of largest size. A coupling is the size of eQVzz/h, for the isotope's tabulated quadrupole moment Q (Stone, IAEA, INDC(NDS)-0833, 2021). A site's number counts its element's sites in the structure's order.", "The remaining notes are on the crystal's structure and ground state.", "r²SCAN puts the magnetic metals Cr, Fe and Co too low in energy beside many of their compounds, so one that has been made can seem unstable, most of all where that element is among its competing phases.", "r²SCAN can give a metal moments that are too large, or that the real one lacks, and can choose the wrong order."], "caution": "Some of these results are doubtful; see the notes after them.", "values": {"sites": {"Cr": {"Vzz_1e21_V_per_m2": -1.13, "asymmetry": 0.01, "isotope": "53Cr", "quadrupole_coupling_size_MHz": 4.11, "highest_NQR_line_MHz": 2.06}, "Ni1": {"Vzz_1e21_V_per_m2": 2.47, "asymmetry": 0.34, "isotope": "61Ni", "quadrupole_coupling_size_MHz": 9.67, "highest_NQR_line_MHz": 4.93}, "Ni2": {"Vzz_1e21_V_per_m2": 3.4, "asymmetry": 0.25, "isotope": "61Ni", "quadrupole_coupling_size_MHz": 13.3, "highest_NQR_line_MHz": 6.73}, "Pd1": {"Vzz_1e21_V_per_m2": 4.03, "asymmetry": 0.6, "isotope": "105Pd", "quadrupole_coupling_size_MHz": 64.3, "highest_NQR_line_MHz": 18.2}, "Pd2": {"Vzz_1e21_V_per_m2": 3.64, "asymmetry": 0.25, "isotope": "105Pd", "quadrupole_coupling_size_MHz": 58.1, "highest_NQR_line_MHz": 17.2}}}, "structure": {"cell": {"a": 8.215, "b": 3.83, "c": 7.662, "beta": 117.83}, "sites": [["Cr", "2a", 0, 0, 0], ["Ni", "2c", 0, 0, 0.5], ["Ni", "4i", 0.4994, 0, 0.2552], ["Pd", "4i", 0.2503, 0, 0.8734], ["Pd", "4i", 0.2509, 0, 0.3787]], "relaxed_in": "r²SCAN", "starting_structure": "a calculated one from the Alexandria database"}, "ground_state": {"method": "r²SCAN", "program": "our DFT code", "energy_above_hull_meV_per_atom": 85, "magnetic_order": "ferrimagnetic"}, "notes_on_the_results": {"notes": ["Among the atoms of Cr, Vzz lies along 2 different directions.", "By Löwdin's projections, Cr's d orbitals hold 4.97 electrons, and dxy + dx²−y² − (dxz + dyz)/2 − dz² is −0.10, with z along the axis of Vzz. These counts move charge from anions to cations, so they compare only between sites with like neighbours, and to about 0.03 electron. A positive imbalance makes Vzz more positive, but uneven p orbitals, which aren't counted, often outweigh it.", "The gradient at Pd1 and Pd2 is what is left of large parts that cancel. In our repeats of gradients over 0.3 × 10²¹ V/m² that passed our other checks, our DFT code's and VASP's sizes differed by over a quarter at 3 of 36 sites of Pd and 12 of 55 of Pt.", "The gradient at Ni1 and Ni2 is less sure than the known error says. In our repeats of gradients over 0.3 × 10²¹ V/m² that passed our other checks, our DFT code's and VASP's sizes differed by over a quarter at 17 of 48 sites of Ni and 12 of 44 of Ir, against 4% of all others.", "At Ni1, Ni2, Pd1 and Pd2, a coarser mesh of k-points may change the gradient by up to a quarter, or by 0.04 × 10²¹ V/m² where it is small.", "The gradients are those of the magnetic state, whose order, uneven filling of the orbitals or slight distortion can give a site a gradient or an asymmetry that the structure's symmetry forbids. Where it makes a site's atoms differ, the largest is given. Vzz runs from −1.13 to −0.36 at Cr, from +2.03 to +3.40 at Ni2 and from +2.44 to +3.64 at Pd2. An NQR line leaves out the hyperfine field of that order, which would split it.", "The remaining notes are on the crystal's structure and ground state.", "In its magnetic order, a distortion shifts atoms by up to 0.03 Å, which is averaged out in the structure that is given."]}, "run_times": {"this_property": ["Our DFT code, r²SCAN single point with electric field gradients (16 atoms, 960 k-points, spin-polarised): 18 min on 16 vCPUs (Intel Xeon).", "Our DFT code, r²SCAN single point with electric field gradients (16 atoms, 450 k-points, spin-polarised): 43 min on 4 vCPUs (Intel Xeon).", "Our DFT code, r²SCAN single point (16 atoms, 450 k-points, spin-polarised): 79 min on 4 vCPUs (Intel Xeon).", "Together these used 13 vCPU-hours."]}}